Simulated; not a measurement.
{"material": "amorphous SiO₂/largely crystalline HfO₂ with an oxide layer of 75% Sc and 25% Ta", "family": "dipole layers between amorphous silica and largely crystalline hafnia", "design": {"dopant": "Ta", "codopant": "Sc", "share": 75}, "added_cations_1e14_per_cm2": {"Sc": 5.44, "Ta": 1.81}, "method": "Learned potentials made this structure. NEP89 quenched the two films, and PET-MAD relaxed them, and then, with every mass set to 25 u, melted the middle of the stack at 5000 K, held it at 3200 K for 4.5 ps, cooled it to 1400 K in 9 ps and then to 100 K, and relaxed it. r²SCAN at 500 eV (PAW, Γ point, dipole correction) then relaxed it for up to 12 steps, towards 0.12 eV/Å. Atoms tagged 0 stayed where the potentials put them, and those tagged 2 moved as one body. The undoped stacks' and crystalline oxides' values were calculated beforehand in the DFT code, with the same PAW files. A threshold shift is the vacuum step of a blank, which is the same stack with a layer of HfO₂, less this stack's.", "check_against_measurements": "This method missed its check: for six elements, differences between mean shifts were 0.32 V off, where 0.25 was allowed and predicting no change gives 0.44. That supports a large change's direction, and not its size. The other quantities are unchecked. Measured with Sc alone, in other stacks: −0.05 V for a whole film of its oxide, with fixed charge taken out (Adachi et al., ECS Transactions 11(4), 157, 2007).", "limits": "There is no silicon channel, gate metal or fixed charge, and the layer was put at the interface by hand. The potentials have no explicit long-range electrostatics. PET-MAD's energies favour large dipoles more than r²SCAN's do, so it probably exaggerates differences between layers. The slab's free faces can set its gap. The melt's height is fixed by an assumed volume for each oxide, which the added thickness mostly repeats.", "note": "This is one small glass. Its step scatters from glass to glass by 0.6 to 1.2 V, depending on the layer, so only the mean of many is a prediction. A state's shares are as the DFT code divides it among the atoms, and another division would give other shares.", "zero_of_the_shifts": "The blank only adds HfO₂ to HfO₂, which should shift nothing, yet its vacuum step lies 0.26 ± 0.05 V from that of the stack with no layer, for an unknown cause. So the zero of these shifts is unsure by about that much, and those from the blank were mostly more negative than the measured ones. This layer's mean shift is negative from the blank and positive from the stack with no layer, so the calculation doesn't show which way it moves a threshold.", "threshold_shift_of_all_cells_V": {"mean": -0.131, "standard_error": 0.081, "cells": 126, "mean_from_the_stack_with_no_layer": 0.129}, "r2SCAN": {"vacuum_step_hafnia_less_silica_eV": -2.061, "slab_gap_eV": 3.665, "highest_filled_state_shares": {"O": 0.95, "Si": 0.03, "Hf": 0.0, "Ta": 0.0, "Sc": 0.02}, "lowest_empty_state_shares": {"O": 0.35, "Si": 0.0, "Hf": 0.11, "Ta": 0.48, "Sc": 0.05}, "threshold_shift_V": 0.469, "largest_force_left_eV_per_angstrom": 0.068, "dopants": {"Sc": {"effective_coordination_number": 4.73, "oxygen_bond_angstrom": 2.043, "share_of_its_oxygens_on_Si": 0.27, "share_of_its_oxygens_on_Hf": 0.64}, "Ta": {"effective_coordination_number": 4.58, "oxygen_bond_angstrom": 1.911, "share_of_its_oxygens_on_Si": 0.0, "share_of_its_oxygens_on_Hf": 0.8}}, "Si_O_Si_bridges": 46, "oxygens_on_one_Si": 5, "O_O_bonds": 0}, "structure_from_the_learned_potentials": {"cell_angstrom": [10.5, 10.5, 29.0], "elements": "O O O Si O O Si O O Si Si Si O O Si Si O Si O Si O Si Si Si O O Si O Si O O O Si Si O O Si O O Si O O Si O O O O O O O O O O Si O Si Si O O Si O O O O O O O O Si O O O O O O O Hf Hf Hf Hf Hf Hf O Hf O Hf O O O O Hf O Hf O O O Hf O O Hf O O O O O O Hf Hf O O O O Hf Hf O O O O O O O O O O Hf O O O O O Hf Hf Hf Hf O Hf O Hf O O O O O Hf O O Ta Sc O Sc Sc O O O Ta O O Sc Sc Sc O O O O O O", "tags": "1001000010000011101111011111001000101000010000101111001100011000011101012112222121111112122211222211221111112121212121112122212122112222121212211111111111111111111111", "positions_angstrom": [[3.756, 2.208, 9.669], [1.394, 6.51, 7.447], [8.62, 4.161, 5.19], [0.567, 6.428, 10.863], [8.257, 10.079, 8.729], [5.277, 7.773, 5.661], [3.845, 8.242, 6.229], [9.301, 0.424, 6.628], [4.981, 8.331, 10.189], [4.896, 7.31, 8.94], [1.675, 0.043, 8.815], [8.517, 4.153, 8.318], [9.757, 8.275, 7.361], [2.667, 0.768, 7.778], [8.549, 10.181, 10.352], [7.092, 2.193, 11.244], [6.784, 2.093, 12.859], [6.628, 7.547, 6.515], [4.46, 5.861, 9.562], [2.801, 10.431, 11.852], [3.492, 4.053, 11.454], [7.651, 7.783, 12.216], [4.367, 3.67, 6.232], [4.741, 8.079, 11.785], [1.384, 0.093, 12.669], [10.259, 5.035, 10.893], [8.645, 5.0, 11.221], [9.957, 0.362, 10.853], [2.022, 5.938, 6.064], [6.277, 7.185, 8.082], [8.388, 8.82, 11.203], [3.202, 4.806, 6.098], [3.911, 0.792, 6.768], [8.727, 9.536, 7.279], [6.232, 2.65, 9.927], [3.847, 7.892, 7.833], [0.411, 1.177, 11.882], [3.892, 2.138, 5.81], [4.679, 3.568, 7.822], [0.535, 7.675, 8.168], [0.061, 2.708, 6.358], [8.277, 3.318, 11.458], [7.195, 4.681, 5.86], [7.486, 8.92, 6.448], [1.434, 8.998, 8.411], [0.747, 5.16, 5.348], [8.304, 7.706, 13.732], [3.81, 9.864, 5.987], [10.482, 7.242, 9.598], [7.413, 0.674, 10.882], [6.146, 8.314, 12.52], [1.224, 6.426, 14.898], [7.202, 4.192, 7.398], [10.064, 4.243, 6.009], [7.683, 6.349, 11.495], [3.58, 5.587, 10.915], [5.148, 2.332, 8.75], [7.341, 6.294, 5.799], [0.371, 0.977, 8.614], [3.061, 2.528, 11.081], [2.321, 10.404, 10.296], [2.702, 7.331, 5.475], [9.688, 4.899, 7.461], [8.979, 2.593, 8.434], [5.714, 4.137, 5.382], [4.231, 6.561, 12.047], [9.017, 5.018, 13.008], [8.12, 4.902, 9.642], [9.943, 1.676, 7.483], [0.334, 7.239, 12.218], [5.21, 1.019, 7.764], [3.644, 9.154, 12.294], [9.962, 0.856, 23.81], [9.832, 9.755, 20.146], [8.259, 9.485, 17.953], [1.213, 3.249, 21.794], [2.966, 4.666, 22.276], [1.213, 2.004, 23.382], [8.219, 7.248, 23.385], [8.026, 3.238, 19.704], [6.465, 4.667, 22.275], [6.662, 0.37, 18.441], [10.236, 8.961, 15.189], [8.38, 8.31, 19.731], [6.238, 1.96, 19.62], [10.179, 0.232, 18.37], [10.134, 7.194, 19.843], [8.224, 8.498, 21.803], [5.232, 4.13, 17.754], [1.215, 5.777, 21.995], [9.966, 9.912, 22.288], [1.216, 8.498, 21.802], [1.376, 3.277, 19.522], [4.951, 9.593, 18.042], [9.969, 8.545, 23.765], [2.964, 8.546, 23.758], [8.214, 2.001, 23.38], [2.963, 3.299, 23.75], [5.832, 1.124, 16.814], [4.082, 2.766, 16.56], [9.964, 3.297, 23.756], [4.714, 0.528, 21.992], [8.213, 4.212, 17.792], [7.986, 2.432, 15.363], [8.015, 6.628, 18.76], [2.968, 4.423, 20.217], [4.674, 3.472, 19.625], [6.314, 1.212, 14.7], [4.716, 5.781, 21.987], [6.528, 4.499, 20.108], [6.462, 3.298, 23.746], [9.899, 4.243, 20.057], [2.962, 9.915, 22.284], [8.161, 8.234, 15.734], [2.969, 6.104, 23.804], [2.939, 8.581, 16.064], [8.216, 0.524, 21.996], [0.692, 1.49, 19.412], [3.221, 2.539, 18.607], [5.106, 2.698, 14.901], [2.964, 0.858, 23.806], [5.451, 6.87, 18.976], [1.212, 0.526, 21.997], [4.712, 3.254, 21.792], [6.464, 9.915, 22.284], [6.556, 9.51, 20.094], [6.466, 6.104, 23.803], [0.901, 9.212, 17.978], [8.22, 3.249, 21.794], [8.217, 5.777, 21.992], [6.464, 5.841, 17.76], [4.5, 8.419, 19.712], [4.713, 2.004, 23.376], [4.717, 7.25, 23.382], [9.965, 6.102, 23.808], [9.966, 4.664, 22.28], [6.598, 7.129, 16.278], [1.216, 7.249, 23.386], [2.889, 9.666, 20.196], [6.467, 8.546, 23.756], [2.975, 7.17, 19.621], [4.715, 8.503, 21.8], [6.462, 0.858, 23.804], [1.398, 8.221, 19.706], [9.975, 1.677, 13.138], [3.064, 0.964, 16.326], [4.091, 9.954, 16.298], [1.058, 7.874, 16.31], [7.924, 10.255, 15.07], [10.085, 6.568, 13.848], [9.849, 5.8, 18.373], [5.104, 10.097, 14.74], [2.858, 4.022, 15.874], [10.223, 1.24, 16.49], [9.299, 2.965, 16.665], [10.035, 3.95, 15.267], [2.112, 6.108, 10.559], [9.803, 0.254, 14.738], [8.698, 3.212, 13.56], [1.267, 4.928, 16.15], [3.622, 1.336, 12.076], [1.162, 6.342, 17.683], [9.412, 6.838, 16.39], [1.4, 2.32, 11.219], [8.494, 1.661, 18.403], [0.368, 3.753, 17.735]]}, "structure_after_r2SCAN": {"cell_angstrom": [10.5, 10.5, 29.0], "elements": "O O O Si O O Si O O Si Si Si O O Si Si O Si O Si O Si Si Si O O Si O Si O O O Si Si O O Si O O Si O O Si O O O O O O O O O O Si O Si Si O O Si O O O O O O O O Si O O O O O O O Hf Hf Hf Hf Hf Hf O Hf O Hf O O O O Hf O Hf O O O Hf O O Hf O O O O O O Hf Hf O O O O Hf Hf O O O O O O O O O O Hf O O O O O Hf Hf Hf Hf O Hf O Hf O O O O O Hf O O Ta Sc O Sc Sc O O O Ta O O Sc Sc Sc O O O O O O", "tags": "1001000010000011101111011111001000101000010000101111001100011000011101012112222121111112122211222211221111112121212121112122212122112222121212211111111111111111111111", "positions_angstrom": [[3.778, 2.194, 9.691], [1.394, 6.51, 7.447], [8.62, 4.161, 5.19], [0.563, 6.435, 10.851], [8.257, 10.079, 8.729], [5.277, 7.773, 5.661], [3.845, 8.242, 6.229], [9.301, 0.424, 6.628], [4.944, 8.339, 10.186], [4.896, 7.31, 8.94], [1.675, 0.043, 8.815], [8.517, 4.153, 8.318], [9.757, 8.275, 7.361], [2.667, 0.768, 7.778], [8.537, 10.196, 10.345], [7.087, 2.224, 11.21], [6.737, 2.12, 12.811], [6.628, 7.547, 6.515], [4.468, 5.863, 9.568], [2.765, 10.444, 11.859], [3.486, 4.061, 11.447], [7.596, 7.804, 12.191], [4.367, 3.67, 6.232], [4.691, 8.088, 11.778], [1.345, 0.124, 12.674], [10.252, 5.047, 10.917], [8.63, 5.035, 11.212], [9.944, 0.374, 10.854], [2.022, 5.938, 6.064], [6.277, 7.185, 8.082], [8.354, 8.846, 11.206], [3.202, 4.806, 6.098], [3.911, 0.792, 6.768], [8.727, 9.536, 7.279], [6.247, 2.685, 9.894], [3.847, 7.892, 7.833], [0.386, 1.214, 11.868], [3.892, 2.138, 5.81], [4.679, 3.568, 7.822], [0.535, 7.675, 8.168], [0.061, 2.708, 6.358], [8.263, 3.351, 11.452], [7.195, 4.681, 5.86], [7.486, 8.92, 6.448], [1.434, 8.998, 8.411], [0.747, 5.16, 5.348], [8.242, 7.731, 13.706], [3.81, 9.864, 5.987], [10.464, 7.234, 9.587], [7.413, 0.706, 10.863], [6.099, 8.335, 12.504], [1.153, 6.436, 14.889], [7.202, 4.192, 7.398], [10.064, 4.243, 6.009], [7.643, 6.372, 11.468], [3.568, 5.592, 10.906], [5.148, 2.332, 8.75], [7.341, 6.294, 5.799], [0.371, 0.977, 8.614], [3.06, 2.534, 11.085], [2.298, 10.419, 10.304], [2.702, 7.331, 5.475], [9.688, 4.899, 7.461], [8.979, 2.593, 8.434], [5.714, 4.137, 5.382], [4.19, 6.571, 12.052], [8.971, 5.072, 12.998], [8.133, 4.925, 9.632], [9.943, 1.676, 7.483], [0.331, 7.279, 12.188], [5.21, 1.019, 7.764], [3.583, 9.149, 12.291], [9.812, 0.872, 23.747], [9.691, 9.784, 20.085], [8.141, 9.519, 17.885], [1.062, 3.265, 21.731], [2.815, 4.682, 22.212], [1.062, 2.02, 23.319], [8.068, 7.264, 23.322], [7.88, 3.291, 19.634], [6.314, 4.684, 22.212], [6.54, 0.4, 18.399], [10.195, 8.954, 15.123], [8.236, 8.336, 19.668], [6.098, 2.005, 19.542], [10.06, 0.252, 18.307], [9.981, 7.229, 19.782], [8.073, 8.514, 21.739], [5.097, 4.167, 17.67], [1.064, 5.793, 21.932], [9.815, 9.929, 22.225], [1.066, 8.514, 21.739], [1.234, 3.298, 19.458], [4.835, 9.651, 18.024], [9.818, 8.561, 23.701], [2.814, 8.563, 23.695], [8.063, 2.018, 23.317], [2.812, 3.315, 23.687], [5.754, 1.083, 16.733], [3.974, 2.789, 16.464], [9.813, 3.314, 23.692], [4.563, 0.544, 21.928], [8.074, 4.241, 17.73], [7.868, 2.482, 15.327], [7.859, 6.65, 18.719], [2.822, 4.436, 20.158], [4.531, 3.503, 19.54], [6.251, 1.222, 14.615], [4.565, 5.797, 21.924], [6.377, 4.538, 20.047], [6.311, 3.314, 23.683], [9.753, 4.268, 20.006], [2.812, 9.931, 22.221], [8.081, 8.288, 15.692], [2.818, 6.12, 23.74], [2.91, 8.585, 16.074], [8.066, 0.541, 21.933], [0.585, 1.504, 19.345], [3.095, 2.575, 18.521], [5.057, 2.716, 14.852], [2.813, 0.874, 23.743], [5.292, 6.919, 18.864], [1.061, 0.542, 21.934], [4.561, 3.271, 21.728], [6.313, 9.932, 22.22], [6.428, 9.536, 20.047], [6.315, 6.121, 23.739], [0.772, 9.234, 17.921], [8.069, 3.265, 21.731], [8.066, 5.794, 21.928], [6.329, 5.891, 17.676], [4.356, 8.45, 19.654], [4.562, 2.02, 23.313], [4.566, 7.267, 23.318], [9.814, 6.119, 23.744], [9.815, 4.68, 22.216], [6.501, 7.212, 16.224], [1.065, 7.266, 23.323], [2.74, 9.69, 20.128], [6.316, 8.563, 23.692], [2.841, 7.191, 19.6], [4.564, 8.519, 21.736], [6.311, 0.874, 23.741], [1.256, 8.233, 19.648], [9.944, 1.731, 13.111], [2.99, 0.968, 16.229], [4.052, 9.984, 16.239], [1.016, 7.896, 16.275], [7.905, 10.303, 14.974], [10.042, 6.641, 13.809], [9.713, 5.848, 18.298], [5.045, 10.104, 14.661], [2.717, 3.976, 15.746], [10.1, 1.248, 16.434], [9.176, 2.972, 16.626], [9.947, 3.946, 15.236], [2.104, 6.11, 10.535], [9.801, 0.256, 14.656], [8.641, 3.263, 13.54], [1.16, 4.927, 16.111], [3.596, 1.34, 12.096], [1.051, 6.366, 17.658], [9.312, 6.885, 16.37], [1.394, 2.34, 11.212], [8.386, 1.701, 18.365], [0.232, 3.787, 17.693]]}, "run_times": ["melt and quench of 2 cells with the learned potential PET-MAD, 64 runs (166 atoms): 2,144 to 5,477 s each on 4 vCPUs (AMD EPYC, Intel Xeon).", "r²SCAN relaxation, 127 runs (166 atoms): 121 to 1,001 s each on 16 vCPUs (AMD EPYC, Intel Xeon).", "HSE06 single point, 4 runs (166 atoms): 422 to 528 s each on 16 vCPUs (AMD EPYC)."]}